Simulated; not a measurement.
{"formula": "Zn3GaAlSe6", "space_group": "R3", "property": "point defect", "of": {"defect": "F on Se's site", "site": ["Se", "3a", 0, 0, 0.6261]}, "method": {"name": "HSE06 supercell at one k-point, with the atoms held where r²SCAN left them after a search in PBEsol, and corrected for its size", "program": "VASP 6.6.1, with our DFT code for the band gap and the permittivities, and pydefect 0.10.1 for the correction"}, "notes": ["Only the nearest neighbours are listed, so longer bonds may be left out.", "The remaining notes are on the crystal's structure and ground state.", "The gap in r²SCAN is typically 20 to 30% too narrow, by our tests."], "caution": "Some of these results are doubtful; see the notes after them.", "structure": {"cell": {"a": 6.867, "c": 19.354}, "sites": [["Zn", "9b", 0.0057, 0.3154, 0], ["Ga", "3a", 0, 0, 0.1647], ["Al", "3a", 0, 0, 0.5006], ["Se", "3a", 0, 0, 0.2907], ["Se", "3a", 0, 0, 0.6261], ["Se", "3a", 0, 0, 0.9478], ["Se", "9b", 0.0005, 0.3363, 0.127]], "relaxed_in": "r²SCAN", "starting_structure": "a calculated one, made by putting other elements into a structure from the Materials Project or the Crystallography Open Database and relaxing it with the learned potential PET-OMat"}, "values": {"host_band_gap_eV": 2.58, "stable_charges": [1, -1], "further_charges_may_be_stable": true, "transition_levels": [{"charges": "+1/-1", "above_valence_band_eV": 2.52, "below_conduction_band_eV": 0.06}]}, "ground_state": {"method": "r²SCAN", "program": "our DFT code", "energy_above_hull_meV_per_atom": 22, "magnetic_order": "none"}, "notes_on_the_results": {"notes": ["Charges from +1 to −1 were calculated, in a supercell of 55 atoms whose images lie 10.2 Å apart. There, at one mean-value k-point, away from Γ, VASP relaxed 13 defect structures with PBEsol, and then, with r²SCAN, the best at each charge that the defect held. A relaxation stops, often at its first step in the second functional, once it is predicted to gain under 4 meV more in the first or 8 meV in the second, and that gain is counted. One that runs out of steps may have up to 50 meV left. The size correction (after Kumagai and Oba) uses a static permittivity of 9.0 to 9.7 by axis. Of three sites it is on the one that is lowest at a charge of +1, by 0.15 and 0.91 eV in PBEsol. Its other charges were started only there, and on another site its levels may differ. Of the four sites that Se has, only three were calculated.", "VASP then ran HSE06 on four of the defect's structures and on the perfect cell, with the atoms held. Those are the states that were stable in r²SCAN or might become so, and the hybrid hasn't tested any other charge. The valence-band top is the perfect cell's highest level, moved by r²SCAN's step from its k-point to the true top, and the gap of 2.6 eV is HSE06's by our DFT code.", "As the Fermi level rises through the gap, the defect's charge goes from +1 to −1. (+1/−1) lies 2.52 eV above the valence-band top and 0.06 eV below the conduction-band bottom. It takes more than one electron at once, but there the charge 0 lies 0.03 eV higher by a hydrogen-like estimate, so near that a negative U isn't shown.", "Counting from the valence-band top, the study from r²SCAN's energies, in the same gap, has (+1/−1) at 2.40 eV.", "At a charge of +1, it has 1 Al at 1.69 Å, where Se had 1 Al at 2.43 Å and 3 Zn at 2.52 Å (of which 3 Zn are now 3.28 to 3.40 Å away), and lies 0.8 Å off the site. At a charge of −1, it has 1 Al at 1.77 Å and 2 Zn at 2.56 to 2.68 Å, where Se had 1 Al at 2.43 Å and 3 Zn at 2.52 Å (of which 1 Zn is now 3.18 Å away), and lies 1.3 Å off the site, and one Zn atom has moved 1.0 Å off its site.", "The level (+1/−1) lies so near the conduction-band bottom that the charge −1 may not be stable. HSE06 often makes so wide a gap too narrow, by a few tenths of an eV or, in the widest, by over 2 eV, so levels may lie further from one edge or both than is given, and one just inside the true gap may be missed."], "on_the_method": {"known_error": "Twenty donors' levels were 0.13 eV from measured ones on average, but the eight deeper than 0.1 eV were 0.3 off and the worst 1.2."}}, "run_times": {"this_property": ["Our DFT code, r²SCAN single point (11 atoms, 50 k-points): 6 s on 4 vCPUs (AMD EPYC).", "Our DFT code, HSE06 single point with band energies (11 atoms, 50 k-points, bands at 2 k-points): 2.1 min on 16 vCPUs (Intel Xeon).", "Our DFT code, r²SCAN single point with band energies (11 atoms, 81 k-points, bands at 4 k-points): 8 s on 4 vCPUs (AMD EPYC).", "Our DFT code, r²SCAN DFPT Γ-point phonons, permittivity and Born charges with their ground state (11 atoms, 4×4×4 k-mesh, further k-points of its own for the field's response): 84 s on 16 vCPUs (AMD EPYC).", "pydefect, finite-size charge corrections, 19 runs: 2 to 3 s each on 4 vCPUs, summing to 41 s.", "Its runs, timed or not, include those on the perfect crystal, and the semilocal search for the defect's structures."]}}